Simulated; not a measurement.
{"formula": "GeO", "space_group": "Pca2_1", "property": "point defect", "of": {"defect": "S on O's site"}, "method": {"name": "DD-RSH-CAM supercell at one k-point, with the atoms held where r²SCAN+rVV10 left them after a search in PBEsol, and corrected for its size", "program": "VASP 6.6.1, with our DFT code for the band gap and the permittivities, and pydefect 0.10.1 for the correction"}, "notes": ["Charges from +2 to −2 were calculated, in a supercell of 64 atoms whose images lie 10.5 Å apart. There, at one mean-value k-point, away from Γ, VASP relaxed 17 defect structures with PBEsol, and then, with r²SCAN+rVV10, the best at each charge that the defect held. A relaxation stops, often at its first step in the second functional, once it is predicted to gain under 4 meV more in the first or 8 meV in the second, and that gain is counted. One that runs out of steps may have up to 50 meV left. The size correction (after Kumagai and Oba) uses a static permittivity of 8.1 to 11.7 by axis.", "An electron that might trap itself beside it wasn't sought. Only the nearest neighbours are listed, so longer bonds may be left out.", "In our tests on nine oxides of Zn, Cd or main-group metals, DD-RSH-CAM's gap was always wider than the measured one, by 0.7 eV on average. So this gap may be too wide, and levels may lie nearer one edge or both than is given.", "The remaining notes are on the crystal's structure and ground state.", "The gap in r²SCAN+rVV10 is typically 20 to 30% too narrow, by our tests."], "caution": "Some of these results are doubtful; see the notes after them.", "values": {"host_band_gap_eV": 3.24, "stable_charges": null, "transition_levels": [{"charges": "0/-2", "above_valence_band_eV": null, "below_conduction_band_eV": null}]}, "structure": {"cell": {"a": 5.054, "b": 5.268, "c": 4.739}, "sites": [["Ge", "4a", 0.0372, 0.22, 0], ["O", "4a", 0.1232, 0.0951, 0.369]], "relaxed_in": "r²SCAN+rVV10", "starting_structure": "a guess, made by putting other elements into another crystal's structure, and relaxing or resizing it with learned potentials"}, "ground_state": {"method": "r²SCAN+rVV10", "program": "our DFT code", "energy_above_hull_meV_per_atom": 170, "magnetic_order": "none"}, "notes_on_the_results": {"notes": ["VASP then ran DD-RSH-CAM on two of the defect's structures and on the perfect cell, with the atoms held. Those are the states that were stable in r²SCAN or might become so, and the hybrid hasn't tested any other charge. The valence-band top is the perfect cell's highest level, moved by r²SCAN's step from its k-point to the true top, and the gap of 3.2 eV is DD-RSH-CAM's by our DFT code. DD-RSH-CAM's share of exact exchange falls from 100% at short range to 20% at long range, which is the inverse of the crystal's electronic permittivity, and is half way between at 0.4 Å.", "As the Fermi level rises through the gap, the defect's charge seems to go from 0 to −2. (0/−2) isn't settled: at a charge of −1, its hole might trap itself in so polar a crystal, and no distortion that would trap it was calculated. Whatever that state's energy, the charges 0 and −2 cross 2.77 eV above the valence-band top and 0.48 eV below the conduction-band bottom. The charge of 0 may not be stable at all, since the state at a charge of −1 may lie lower. No positive state was found to be stable in the gap.", "Counting from the valence-band top, the study from r²SCAN+rVV10's energies, in HSE06's gap of 2.7 eV, has (0/−2) unsettled at 2.23 eV.", "At a charge of 0, it has 3 Ge at 2.35 to 2.41 Å and 1 O at 2.86 Å, where O had 3 Ge at 1.92 to 1.95 Å and 1 O at 2.69 Å, and lies 0.6 Å off the site. At a charge of −2, it has 2 Ge at 2.27 to 2.30 Å, where O had 3 Ge at 1.92 to 1.95 Å (of which 1 Ge is now 3.06 Å away), and one Ge atom has moved 1.3 Å away from the defect's site."], "on_the_method": {"known_error": "This sort of defect wasn't checked systematically, but donors' levels deeper than 0.1 eV were 0.4 eV from measured ones on average, and anion vacancies' 0.2 eV."}}, "run_times": {"this_property": ["Our DFT code, r²SCAN DFPT permittivity and Born charges with their ground state (8 atoms, 108 k-points, further k-points of its own for the field's response): 10 s on 16 vCPUs (AMD EPYC).", "Our DFT code, RPA@r²SCAN dielectric matrix at one q-point with its ground state (8 atoms, 4 k-points, 1,133 empty bands, 150 eV screening cutoff): 14 s on 16 vCPUs (AMD EPYC).", "Our DFT code, DD-RSH-CAM single point (8 atoms, 5×5×5 k-mesh): 39 s on 16 vCPUs (AMD EPYC).", "Our DFT code, DD-RSH-CAM's screened stand-in single point with band energies (8 atoms, 5×5×5 k-mesh, bands at 2 k-points): 57 s on 16 vCPUs (AMD EPYC).", "Our DFT code, r²SCAN single point, 2 runs (8 atoms): 8 s (96 k-points) and 16 s (300 k-points) on 4 vCPUs (AMD EPYC).", "Our DFT code, r²SCAN single point with band energies, 2 runs (8 atoms, 96 k-points): 10 s (bands at 21 k-points) and 19 s (bands at 114 k-points) on 4 vCPUs (AMD EPYC).", "Our DFT code, HSE06 single point with band energies (8 atoms, 5×5×5 k-mesh, bands at 2 k-points): 34 s on 16 vCPUs (AMD EPYC).", "Our DFT code, r²SCAN single point with band energies (8 atoms, 192 k-points, bands at 4 k-points): 9 s on 4 vCPUs (AMD EPYC).", "Our DFT code, r²SCAN DFPT Γ-point phonons, permittivity and Born charges with their ground state (8 atoms, 108 k-points, further k-points of its own for the field's response): 20 s on 16 vCPUs (AMD EPYC).", "pydefect, finite-size charge corrections, 15 runs: 2 to 3 s each on 4 vCPUs (AMD EPYC), summing to 35 s.", "Its runs, timed or not, include those on the perfect crystal, and the semilocal search for the defect's structures."]}}